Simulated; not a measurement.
{"formula": "AgGeSbO5", "space_group": "C2/c", "property": "point defect", "of": {"defect": "Ge on Sb's site"}, "method": {"name": "HSE06 supercell at one k-point, with the atoms held where r²SCAN left them after a search in PBEsol, and corrected for its size", "program": "VASP 6.6.1, with our DFT code for the band gap and the permittivities, and pydefect 0.10.1 for the correction", "known_error": "This sort of defect wasn't checked systematically, but donors' levels deeper than 0.1 eV were 0.3 eV from measured ones on average, and anion vacancies' 0.5 eV; it binds localised holes less deeply than our study in r²SCAN, by up to 2 eV in the widest gaps."}, "notes": ["Charges from +1 to −1 were calculated, in a supercell of 80 atoms whose images lie 10.3 Å apart. There, at one mean-value k-point, away from Γ, VASP relaxed nine defect structures with PBEsol, and then, with r²SCAN, the best at each charge that the defect held. A relaxation stops, often at its first step in the second functional, once it is predicted to gain under 4 meV more in the first or 8 meV in the second, and that gain is counted. One that runs out of steps may have up to 50 meV left. The size correction (after Kumagai and Oba) uses a static permittivity of 9.2 to 12.0 by axis.", "Only the nearest neighbours are listed, so longer bonds may be left out.", "The remaining notes are on the crystal's structure and ground state.", "r²SCAN puts Cu's and Ag's filled d levels too high, so such a compound's gap is typically 0.8 to 1.5 eV too narrow, and can close."], "structure": {"cell": {"a": 6.84, "b": 8.999, "c": 7.301, "beta": 115.1}, "sites": [["Ag", "4e", 0, 0.3361, 0.25], ["Ge", "4e", 0, 0.6876, 0.25], ["Sb", "4a", 0, 0, 0], ["O", "4e", 0, 0.0754, 0.25], ["O", "8f", 0.1061, 0.2003, 0.6164], ["O", "8f", 0.1964, 0.4319, 0.9195]], "relaxed_in": "r²SCAN", "starting_structure": "a calculated one from the Alexandria database"}, "values": {"host_band_gap_eV": 2.1, "stable_charges": [0, -1], "further_charges_may_be_stable": true, "transition_levels": [{"charges": "0/-1", "above_valence_band_eV": 0.61, "below_conduction_band_eV": 1.5}]}, "ground_state": {"method": "r²SCAN", "program": "our DFT code", "energy_above_hull_meV_per_atom": 17, "magnetic_order": "none"}, "notes_on_the_results": {"notes": ["VASP then ran HSE06 on three of the defect's structures and on the perfect cell, with the atoms held. Those are the states that were stable in r²SCAN or might become so, and the hybrid hasn't tested any other charge. The valence-band top is the perfect cell's highest level, moved by r²SCAN's step from its k-point to the true top, and the gap of 2.1 eV is HSE06's by our DFT code. These values leave out spin–orbit coupling, which narrows the ground state's gap by 0.05 eV.", "As the Fermi level rises through the gap, the defect's charge goes from 0 to −1. (0/−1) lies 0.61 eV above the valence-band top and 1.50 eV below the conduction-band bottom. No positive state was found to be stable in the gap (but no starting structure put a second hole into the first one's distortion).", "Counting from the valence-band top, the study from r²SCAN's energies, in the same gap, has (0/−1) at 1.20 eV. That study's energy at a charge of 0 isn't plain r²SCAN's, whose self-interaction tends to spread a carrier. The trapped hole's energy is taken from its orbital, as calculated in the same structure without that carrier.", "At a charge of −1, it has 6 O at 1.87 to 1.94 Å, where Sb had 6 O at 1.95 to 2.00 Å. At a charge of 0, with one unpaired electron and 47% of the atoms' spin on one Ag, it has 6 O at 1.87 to 1.98 Å, where Sb had 6 O at 1.95 to 2.00 Å.", "With self-interaction taken out, the study in r²SCAN traps a hole 1.20 eV from the valence-band top, at a charge of 0. Methods can differ by half an eV or more on such a carrier, even on one structure."]}, "run_times": {"this_property": ["Our DFT code, r²SCAN single point (16 atoms, 48 k-points): 9 s on 4 vCPUs (Intel Xeon).", "Our DFT code, HSE06 single point with band energies (16 atoms, 84 k-points, bands at 2 k-points): 87 s on 16 vCPUs (AMD EPYC).", "Our DFT code, r²SCAN single point with band energies (16 atoms, 100 k-points, bands at 4 k-points): 13 s on 4 vCPUs (Intel Xeon).", "Our DFT code, r²SCAN DFPT Γ-point phonons, permittivity and Born charges with their ground state (16 atoms, 120 k-points, further k-points of its own for the field's response): 1.9 min on 16 vCPUs (AMD EPYC).", "pydefect, finite-size charge corrections, 19 runs: 2 to 4 s each on 4 vCPUs (AMD EPYC), summing to 46 s.", "Its runs, timed or not, include those on the perfect crystal, and the semilocal search for the defect's structures."]}}